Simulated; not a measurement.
{"material": "amorphous Sb₃₈S₆₂", "nominal_atomic_percent": {"S": 62.0, "Sb": 38.0}, "how_its_cells_were_made": "A learned potential (a NEP) made 4 melts of about 100 atoms. Molecular dynamics on the forces of r²SCAN+rVV10, by our DFT code at Γ and a low cutoff, cooled them from 1200 to 300 K at 14 K/ps, under 0.3 GPa. The same functional and build, without spin, then relaxed each glass's atoms and volume at 0 K. The load was chosen to bring six trial glasses near their measured densities when a learned potential cooled them. So fast a quench leaves more disorder than a real glass has, and keeps some of its melt's bonds. The composition may really crystallise or unmix.", "cell": "Number 2 of 4. One cell's values scatter about the glass's.", "atoms_in_the_cell": {"S": 62, "Sb": 38}, "structure": {"method": "A quench on DFT's forces, last relaxed in r²SCAN+rVV10 by our DFT code.", "cubic_cell_side_angstrom": 14.182, "positions_angstrom": {"S": [[7.85, 12.04, 4.78], [2.25, 8.61, 5.75], [11.06, 11.41, 5.44], [4.39, 11.2, 4.81], [1.41, 2.43, 1.44], [6.16, 4.13, 2.41], [6.58, 3.53, 9.18], [11.93, 5.83, 8.8], [5.2, 10.74, 6.65], [5.17, 9.6, 1.06], [9.7, 12.95, 9.95], [12.25, 14.16, 7.39], [7.5, 7.82, 12.91], [13.25, 11.52, 1.7], [4.13, 5.85, 4.82], [8.73, 7.01, 1.87], [2.95, 13.72, 7.66], [9.94, 7.04, 5.76], [3.25, 13.59, 0.41], [8.95, 13.85, 13.78], [0.34, 11.98, 5.66], [12.63, 4.34, 1.52], [1.89, 9.81, 2.67], [2.08, 7.32, 7.34], [13.06, 8.75, 4.18], [8.23, 10.79, 1.27], [9.35, 5.36, 11.4], [6.22, 1.66, 13.9], [5.96, 2.66, 5.6], [9.1, 7.87, 9.11], [2.13, 2.33, 9.75], [12.86, 5.25, 5.32], [6.1, 14.01, 2.68], [7.07, 10.37, 9.5], [1.1, 10.47, 9.17], [3.02, 6.72, 1.26], [2.37, 3.18, 6.45], [2.53, 12.45, 11.66], [13.64, 10.88, 12.26], [5.48, 3.16, 10.9], [4.41, 9.59, 11.68], [5.9, 13.32, 11.36], [13.09, 1.69, 3.91], [6.11, 6.44, 13.48], [13.03, 5.47, 12.01], [10.02, 2.13, 9.12], [6.78, 8.84, 4.12], [11.55, 2.43, 12.63], [6.94, 0.1, 7.86], [11.46, 12.57, 1.89], [0.41, 1.71, 8.84], [9.74, 3.84, 3.87], [2.95, 0.22, 3.98], [1.93, 7.25, 12.14], [6.11, 7.39, 7.27], [9.73, 0.64, 4.39], [1.97, 4.43, 9.76], [3.32, 3.99, 13.14], [10.83, 8.61, 12.42], [8.96, 4.15, 0.24], [13.59, 7.85, 0.56], [0.38, 0.99, 12.56]], "Sb": [[7.78, 2.46, 1.58], [10.12, 11.72, 14.15], [0.37, 12.39, 10.55], [6.71, 7.93, 9.65], [12.68, 11.71, 7.21], [4.86, 11.43, 10.1], [12.42, 9.38, 10.74], [4.1, 1.16, 1.92], [2.24, 11.33, 7.09], [12.22, 9.31, 1.96], [4.16, 5.89, 7.25], [9.17, 3.07, 12.24], [3.97, 5.15, 11.1], [3.86, 3.41, 4.5], [1.48, 5.51, 13.85], [2.83, 0.6, 12.43], [1.13, 7.72, 3.67], [5.13, 13.57, 4.92], [0.16, 3.67, 3.16], [7.5, 10.0, 6.17], [6.36, 10.03, 13.15], [12.18, 7.18, 6.74], [8.07, 0.66, 9.97], [6.25, 6.55, 1.83], [1.25, 0.93, 6.51], [8.93, 9.18, 3.05], [11.01, 5.94, 3.73], [11.11, 2.43, 5.34], [9.51, 13.2, 6.22], [11.63, 6.66, 13.63], [14.11, 0.58, 0.75], [2.8, 9.06, 0.48], [9.49, 5.45, 8.94], [14.18, 7.02, 10.53], [11.59, 2.13, 0.89], [11.57, 0.38, 9.8], [6.51, 13.37, 13.9], [5.21, 1.9, 7.81]]}}, "density": {"method": "The volume that r²SCAN+rVV10 gave in our DFT code, after its own quench.", "known_error": "It wasn't checked against measurements of glasses with Sb or Te.", "g_per_cm3": 3.85}, "thermal_conductivity": {"method": "Calculated by the harmonic theory of Allen and Feldman, in r²SCAN+rVV10 without spin, by our plane-wave PAW DFT code. That relaxed the cell's atoms again at its volume, to 0.003 eV/Å, and found its force constants by perturbation theory, at 300 eV and Γ. They were interpolated to 4×4×4 wavevectors, with the long-ranged forces of the Born charges. A mode's diffusivity sums its couplings to the others by the heat flux, and we gave that sum's delta function a Gaussian's standard deviation of 0.46 meV, which is four spacings of the lower half of the modes. The modes have Bose–Einstein statistics, and the structure is frozen at every temperature. Anharmonicity, the long free paths of sound waves, any electrons' heat and a film's interfaces are left out.", "known_error": "It usually reads low, and it failed its check on changes. For about 35 chalcogenide glasses and films at room temperature, it gave a median of about 0.75 of the measured value, and 0.6 to 1.15 for eight in ten. Most bulk selenides read about 0.7, as did Ge₂Sb₂Te₅, the best-measured film, while one laboratory's films and two Te-rich glasses mostly read high. It followed the changes among bulk Ge–Ga–Se glasses, but among like tellurides it did worse than assuming none. Other temperatures are unchecked, and many such glasses soften or crystallise below 600 K. Those checks were on cells that learned potentials had cooled, and none has tested cells that DFT cooled.", "at_300_k_w_per_m_k": 0.196, "along_x_y_and_z_at_300_k_w_per_m_k": [0.195, 0.192, 0.2], "by_temperature_w_per_m_k": {"100 K": 0.154, "150 K": 0.174, "200 K": 0.186, "250 K": 0.192, "300 K": 0.196, "400 K": 0.2, "500 K": 0.202, "600 K": 0.203}}, "dielectric_response": {"method": "Perturbation theory in r²SCAN+rVV10 by our DFT code, on one shifted k-point, with the ions' part from the harmonic modes at Γ. One soft mode can dominate that part in a cell.", "known_error": "These weren't checked against measurements, and defect levels in a quenched cell's gap can inflate them. In 99 chalcogenide cells the electronic constant was a median 6% above that of a method in VASP, and the static one 9%.", "electronic_dielectric_constant": 7.51, "static_dielectric_constant": 14.8, "mean_born_charges_e": {"S": -1.78, "Sb": 2.9}}, "run_times": ["r²SCAN+rVV10 relaxation, perturbation theory with a field and Allen–Feldman sums in our DFT code (100 atoms): 551 s on 16 vCPUs (Intel Xeon)."]}